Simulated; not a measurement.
{"formula": "EuZrSe3", "space_group": "Pnma", "property": "band gap", "method": {"name": "HSE06, without phonons or spin–orbit coupling", "program": "our DFT code", "known_error": "In our tests on three rock-salt chalcogenides of divalent europium, HSE06's gap was 1 to 1.5 eV narrower than the measured one, and we have no test on its other compounds."}, "notes": ["With divalent europium this gap depends on the code: VASP's is usually about 0.3 eV narrower than our DFT code's.", "HSE06 with spin–orbit coupling isn't set up here for magnets.", "The remaining notes are on the crystal's structure and ground state.", "r²SCAN can make the volume of a compound of divalent Eu 5% too small.", "r²SCAN can choose the wrong magnetic order in a metal."], "caution": "The crystal's structure or ground state is in some doubt; see the notes after the results.", "structure": {"cell": {"a": 8.949, "b": 3.961, "c": 14.302}, "sites": [["Eu", "4c", 0.0581, 0.25, 0.179], ["Zr", "4c", 0.3264, 0.25, 0.946], ["Se", "4c", 0.2057, 0.25, 0.7807], ["Se", "4c", 0.3427, 0.25, 0.5188], ["Se", "4c", 0.4861, 0.25, 0.1092]], "relaxed_in": "r²SCAN", "starting_structure": "a measured one from the Crystallography Open Database"}, "values": {"band_gap_eV": 0.59, "gap_type": "direct", "valence_top_at": "Γ", "conduction_bottom_at": "Γ", "least_direct_gap_eV": 0.59, "band_gap_with_spin_orbit_eV": null}, "ground_state": {"method": "r²SCAN", "program": "our DFT code", "energy_above_hull_meV_per_atom": 8, "band_gap_eV": 0.0, "magnetic_order": "antiferromagnetic", "kind_of_order_is_decided_in_this_method": false}, "notes_on_the_results": {"notes": ["The structure was relaxed as a metal's, since r²SCAN leaves it no gap.", "The remaining notes are on the crystal's structure and ground state.", "The magnetic order is undecided, since the lowest states are too close to rank with confidence.", "r²SCAN puts europium's filled 4f states too high, which often closes a gap. In that functional the crystal's electrons nearly fill whole bands, so the real one may well be a semiconductor."]}, "run_times": {"this_property": ["Our DFT code, HSE06 single point with band energies, 3 runs (20 atoms, 32 k-points, spin-polarised): from 2.2 min (bands at 7 k-points) to 2.6 min (bands at 4 k-points) on 32 vCPUs (AMD EPYC), summing to 7.0 min.", "Our DFT code, PBEsol+U single point, 2 runs (20 atoms, 6 k-points, spin-polarised): 17 to 21 s each on 4 vCPUs (AMD EPYC).", "Our DFT code, PBEsol+U search for the lowest filling of the orbitals (20 atoms, 6 k-points, spin-polarised, light settings): 1.9 min on 4 vCPUs (AMD EPYC).", "Together these used 3.9 vCPU-hours."]}}